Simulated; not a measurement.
{"fragment": "Ni(PF3)4", "formula": "NiP4F12", "covered_by": "CH3CH(CH2)CH3*, 3 in the cell, or 1.8 a nm²", "abbreviations": {"CH3CH(CH2)CH3": "isobutyl, C4H9"}, "face": "NiAl(110)", "about": "Part of a network of reactions for the thermal atomic layer deposition of NiAl on itself. The slab was cut from the crystal at rev-vdW-DF2's lattice (a = 2.881 Å), and is 6.2 Å thick, with its lowest 50% of atoms held and Al and Ni outermost. In rev-vdW-DF2 it had the lowest surface energy of 8 endings of 5 low-index faces that aren't polar, each in its smallest cell, at chemical potentials midway between those of the film's equilibria with its two neighbouring solids. In rev-vdW-DF2's tests of this slab with Cl, CO and an adatom, a finer k-mesh than the energies' moved an energy of adsorption by up to 0.02 eV (1.2%), a wider cell (where the site was the same) by 0.01 eV (1.1%), and more held layers by 0.04 eV (2.9%), where the percentages are of those energies' mean size.", "method": "Plane-wave PAW DFT in our DFT code. rev-vdW-DF2 made the structures and vibrations, from starts that learned potentials proposed, and r²SCAN+rVV10, optB88-vdW and RPBE are single points on those structures. optB88-vdW is close kin to rev-vdW-DF2, so their agreement shows little. RPBE has no dispersion, so it binds large fragments too weakly, to the slab and to each other. A star marks what is adsorbed. Energies are electronic, with no zero-point energy unless they say so. PET-MAD ran with D3 dispersion. The slab is Al56Ni56, with its lowest 56 atoms held, in a cell of 1.64 nm² by 27.5 Å, with a dipole correction. Its k-mesh is 2×2 shifted for structures and 3×3 for energies, which are extrapolated from a Gaussian smearing of 0.2 eV. Each energy had a search for lower electronic states. rev-vdW-DF2's also tested for a magnet, and the other methods have spin only where it found one. In a bond or a structure the slab's atoms are marked (s) and the layer's (l), and z is from the slab's highest atom under the layer alone. Atoms count as bonded within 1.22 times the sum of their covalent radii plus 0.1 Å, and hollows of different stacking aren't told apart. Wavenumbers are with the slab held still, so by the reduced mass the stretch of a bond to one of its atoms is too low, by up to about half where that atom is much the lighter. The layer is held still too, so the stretch of a heavy atom's bond to one of its light atoms can be several times too low. The layer's copies are spectators, and whatever the equation names is added to them. Every structure has that same count, which stay whole on the slab but are arranged anew, and its energy is taken against the layer alone, as its own search arranged it, which needn't be the lowest way. What is added can squeeze the spectators into the rest of a small cell, which can cost more than on a wide face at this coverage. Only a metal atom that is added, bare or in a complex, may bond to spectators, and not if one of its ligands is their like. Any other bond to one counts as another species, and so as another step. Whether such a layer would form, or last at a process's temperature, isn't tested here.", "the_layer_alone_in_rev-vdW-DF2": {"copies_by_their_bonds": {"C to 1 Al": 2, "C to 1 Al and 1 Ni": 1}}, "known_errors": ["Against 9 binding energies of H, O and small molecules on Ru, Rh and Ir, derived from measurements, the mean absolute error was 0.33 eV (29% of the mean size) in rev-vdW-DF2, 0.49 (43%) in r²SCAN+rVV10, 0.33 (29%) in optB88-vdW and 0.29 (25%) in RPBE. In rev-vdW-DF2, all of them were too strong. RPBE's error is mostly that of NH₃ and two alkanes, which it binds too weakly or not at all. In rev-vdW-DF2, 7 differences between them of over 0.2 eV (0.61 on average) were 25% off, and 100% had the right sign. So rev-vdW-DF2 missed our pass mark (0.2 eV and 25%, with differences under 50% off and 85% right in sign). Trends between faces are barely tested. No measured case had a halogen, a precursor or a large ligand, or was on Mo or a compound.", "In all 26 whole reactions that were checked against tabulated enthalpies (of metal halides, carbonyls and RuO₄), all four methods put the way from the gaseous precursor to the film too far uphill, by a mean 1.6 to 1.9 eV a molecule (47% to 57% of the mean size). Their spread doesn't show this error, and how it's shared among the steps is unknown.", "That check is of clean faces. Among spectators only two values were checked, water's binding among O on Ru and CO's barrier to burning among O on Rh (with 0.44 of a layer, against the measured 0.5), and the mean absolute error was 0.18 eV (20% of the mean size) in rev-vdW-DF2, 0.33 (37%) in r²SCAN+rVV10, 0.18 (21%) in optB88-vdW and 0.27 (30%) in RPBE. These are too few for a pass.", "A lower arrangement may exist. A fragment that is no step's reactant has seldom had such a start.", "Of 161 random states and tops on covered faces, a search twice as long from another seed found one lower by over 0.1 eV for 29 (18%), by 1.12 eV at most, and only a higher one for 25. It found one for 1 of the 2 that had none.", "In 14 random cases with no spin in the narrower cells, VASP's r²SCAN+rVV10 gave the saddles' heights over their two ends within 0.008 eV of this program's on average (1.0% of their mean size), and 0.04 eV at worst."], "search": "The learned potential PET-MAD relaxed 56 starts, and then 32 changes to the lowest. The starts brought the free molecule down onto the layer or into a hole in it, or took its poses from the clean face, so a lower form may lie behind a barrier. Another learned potential relaxed the lowest again. DFT relaxed 5 of the proposed structures.", "reaction": "Ni(PF3)4(g) → Ni(PF3)4*", "its_energy_eV": {"covered": {"rev-vdW-DF2": -0.63, "r²SCAN+rVV10": -0.73, "optB88-vdW": -0.93, "RPBE": 0.2, "range": "1.13 eV, 182% of their mean size (0.30 eV without RPBE)", "signs": "differ, but only by RPBE's"}, "clean": {"rev-vdW-DF2": -0.45, "r²SCAN+rVV10": -0.52, "optB88-vdW": -0.63, "RPBE": 0.18}}, "rise_from_the_clean_face_eV": {"rev-vdW-DF2": -0.18, "r²SCAN+rVV10": -0.21, "optB88-vdW": -0.3, "RPBE": 0.02, "range": "0.32 eV, 180% of their mean size (0.12 eV without RPBE)", "signs": "too near zero to tell"}, "in_rev-vdW-DF2": {"bonded": "it lies clear of the slab", "bonded_on_the_clean_face": "no bond to the slab", "bonds_to_the_slab_Å": "none, and the nearest contact is 3.48 Å", "own_bonds_Å": {"Ni1–P3": 2.1, "F2–P3": 1.58, "P3–F4": 1.58, "P3–F5": 1.58, "Ni1–P7": 2.09, "F6–P7": 1.58, "P7–F8": 1.58, "P7–F9": 1.58, "Ni1–P11": 2.1, "F10–P11": 1.58, "P11–F12": 1.58, "P11–F13": 1.58, "Ni1–P15": 2.1, "F14–P15": 1.58, "P15–F16": 1.58, "P15–F17": 1.58}, "bader_charge_e": -0.13, "bader_charges_e": {"Ni1": -0.01, "F2": -0.79, "P3": 2.38, "F4": -0.79, "F5": -0.79, "F6": -0.8, "P7": 2.36, "F8": -0.81, "F9": -0.81, "F10": -0.81, "P11": 2.37, "F12": -0.81, "F13": -0.8, "F14": -0.8, "P15": 2.37, "F16": -0.8, "F17": -0.81}, "work_function_eV": {"the_layer_alone": 4.25, "with_it": 4.33}, "wavenumbers_cm-1": "10 16 19 20 22 25 27 29 34 44 52 56 62 64 66 154 155 156 190 203 204 205 206 206 314 316 316 335 336 340 353 353 358 361 361 479 480 485 497 791 794 800 810 811 816 833 835 839 839 840 896", "to_the_nearest_spectators_Å": ["F16–H(l) 2.65", "F6–H(l) 2.65", "F12–C(l) 3.18"], "structure_Å": "Ni1 0.00 0.00 4.90; F2 1.05 0.92 7.75; P3 0.05 -0.03 7.00; F4 -1.25 0.32 7.81; F5 0.43 -1.38 7.73; F6 -0.85 3.00 5.42; P7 -0.54 1.93 4.29; F8 -1.84 2.16 3.42; F9 0.46 2.81 3.44; F10 2.15 -1.86 3.44; P11 1.91 -0.50 4.20; F12 2.65 0.46 3.19; F13 3.08 -0.63 5.26; F14 -2.72 -0.94 3.50; P15 -1.43 -1.40 4.27; F16 -2.15 -2.25 5.40; F17 -1.01 -2.61 3.34; H(l) -3.68 -3.94 4.04; H(l) -0.80 5.46 4.44; C(l) 4.72 2.74 4.00"}, "run_times": ["a search for a fragment's layers with the learned potential PET-MAD (255 atoms): 14,221 s on 16 vCPUs (Intel Xeon).", "anneals by molecular dynamics, and relaxations with a learned potential, and not DFT (151 atoms): 78 s on one shared H100.", "relaxations with a learned potential, and not DFT, 2 runs (151 to 168 atoms): 2 to 3 s each on one shared H100.", "rev-vdW-DF2 relaxation of a slab in our DFT code, 9 runs (151 to 168 atoms): 219 to 1,746 s each on 16 vCPUs (AMD EPYC, Intel Xeon).", "rev-vdW-DF2 single point on a slab in our DFT code, with a search for lower electronic states, 4 runs (151 to 168 atoms): 108 to 1,343 s each on 16 vCPUs (AMD EPYC, Intel Xeon).", "a search for a fragment's poses with the learned potential PET-MAD (129 atoms): 762 s on 16 vCPUs (AMD EPYC).", "a search for a fragment's poses among spectators with the learned potential PET-MAD (168 atoms): 1,086 s on 16 vCPUs (Intel Xeon).", "r²SCAN+rVV10 single point on a slab in our DFT code, with a search for lower electronic states, 2 runs (151 to 168 atoms): 321 to 1,090 s each on 16 vCPUs (AMD EPYC, Intel Xeon).", "optB88-vdW single point on a slab in our DFT code, with a search for lower electronic states, 2 runs (151 to 168 atoms): 104 to 321 s each on 16 vCPUs (AMD EPYC, Intel Xeon).", "RPBE single point on a slab in our DFT code, with a search for lower electronic states, 2 runs (151 to 168 atoms): 72 to 81 s each on 16 vCPUs (AMD EPYC).", "rev-vdW-DF2 force constants of an adsorbate by finite differences in our DFT code, 3 runs (168 atoms): 956 to 2,621 s each on 16 vCPUs (AMD EPYC, Intel Xeon)."]}